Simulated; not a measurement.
{"formula": "AgI", "space_group": "F-43m", "property": "the electronic and static permittivities, Born charges and optical vibrations at Γ", "method": {"name": "the dielectric response, starting from the crystal as relaxed in r²SCAN", "program": "our DFT code", "run_in": "r²SCAN", "as_run": ["Our DFT code calculated the response to a field and the vibrations at Γ by perturbation theory in r²SCAN, for the relaxed crystal. The k-mesh may be coarse for the vibrations. It wasn't refined further, since a small error in their forces would change the static permittivity by under 4%."], "by_quantity": ["birefringence: r²SCAN, of the electrons alone, at long wavelengths; in size", "refractive index: r²SCAN, of the electrons alone, at long wavelengths"], "in_general": "Perturbation theory gives the electronic permittivity and, except in most magnets, the Born charges. Where it can't take the ground state's functional, another stands in. Harmonic vibrations give the ions' part. Against measurements, r²SCAN's electronic permittivity was typically 5% off (HSE06's 2%), at worst 31% high or 66% low, and the top frequency 3%. Across 120 crystals, r²SCAN's static permittivity was typically 4% off below 20, and 21% above. Our DFT code gives the electrons' response and force constants. A repeat uses VASP. Our own scripts take slopes where runs give only forces or Berry phases, impose symmetry and sum rules, find the modes, and apply Gonze and Lee's formulas."}, "notes": ["Our DFT code calculated the response to a field and the vibrations at Γ by perturbation theory in r²SCAN, for the relaxed crystal. The k-mesh may be coarse for the vibrations. It wasn't refined further, since a small error in their forces would change the static permittivity by under 4%."], "structure": {"cell": {"a": 6.576}, "sites": [["Ag", "4a", 0, 0, 0], ["I", "4c", 0.25, 0.25, 0.25]], "relaxed_in": "r²SCAN", "starting_structure": "a measured one from the Crystallography Open Database"}, "values": {"electronic_permittivity": 4.63, "static_permittivity": 6.6, "refractive_index": 2.152, "birefringence": 0, "lowest_optical_vibration_at_Γ_in_cm⁻¹": 96, "highest_vibration_at_Γ_without_the_longitudinal_shift_in_cm⁻¹": 96, "highest_vibration_at_Γ_with_the_longitudinal_shift_in_cm⁻¹": 115}, "notes_on_the_results": {"notes": ["Electronic permittivity ε∞, with the ions held: 4.63. Well below the gap and above the vibrations, the mean gives a refractive index of 2.152.", "Born charges in e, as means over directions: Ag +1.23, I −1.23.", "Static permittivity, with the ions free and the cell held: 6.56. The ions' part comes from the vibration at 96 cm⁻¹, whose kinetic energy is 54% Ag and 46% I.", "Optical vibrations at Γ, without the longitudinal shift, in cm⁻¹: 96* (×3). Those marked * are infrared-active. With the field that a long polar wave brings, the highest frequency in any direction is 115 cm⁻¹."]}, "run_times": {"this_calculation": ["Our DFT code, r²SCAN DFPT Γ-point phonons, permittivity and Born charges with their ground state (2 atoms, 6×6×6 k-mesh, 6×6×6 k-mesh for the field's response in a reduced basis): 30 s on 4 vCPUs (AMD EPYC)."]}}